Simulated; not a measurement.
{"formula": "Rb2KPuF6", "space_group": "P2_1/c", "property": "refractive index and optical absorption", "method": {"name": "r²SCAN by independent particles, moved to HSE06's gap, without excitons, local fields, phonons or spin–orbit coupling", "program": "dft", "known_error": "We have no test on magnets, and in our tests on 54 other crystals with direct gaps over 1.2 eV, it missed the refractive index measured below the gap by 3% on average."}, "notes": ["Spin–orbit coupling, which is left out, splits a partly filled f shell, and may change the gap and this spectrum markedly.", "The onsets share the error of HSE06's gap. We have no test on such magnets, and in our tests on four magnetic dioxides of actinides HSE06 missed the measured gap by 0.3 eV on average.", "The remaining notes are on the crystal's structure and ground state.", "A partly filled 5f shell has several states in r²SCAN, and a calculation can end in one that is up to 0.1 eV per atom above the lowest, with another gap and another ranking of the magnetic orders.", "r²SCAN puts the filled 5f levels of plutonium too high and the empty ones too low, so the real gap may be much wider than r²SCAN's, as it was by 1.5 to 2 eV in our tests of three dioxides.", "With spin–orbit coupling a gap in r²SCAN is usually too narrow, so it needn't be nearer the real one than the gap without.", "r²SCAN can choose the wrong magnetic order, or give one to a crystal that really has none."], "caution": "Some of these results are doubtful; see the notes after them.", "structure": {"cell": {"a": 6.56, "b": 6.774, "c": 11.381, "beta": 124.69}, "sites": [["Rb", "4e", 0.2312, 0.0495, 0.7492], ["K", "2a", 0, 0, 0], ["Pu", "2d", 0.5, 0, 0.5], ["F", "4e", 0.1735, 0.1923, 0.4465], ["F", "4e", 0.2515, 0.7301, 0.4386], ["F", "4e", 0.3733, 0.0509, 0.2664]], "relaxed_in": "r²SCAN", "starting_structure": "a calculated one from the Alexandria database"}, "values": {"refractive_index_at_long_wavelengths": 1.44, "electronic_permittivity": 2.07, "refractive_index_at_589_nm": 1.45, "refractive_index_at_589_nm_by_polarisation": {"at 12° from c": 1.44, "along b": 1.45, "at 23° from a": 1.45}, "birefringence_at_long_wavelengths": 0.011, "birefringence_at_589_nm": 0.012, "abbe_number": 75, "onset_of_direct_absorption_at_1_per_μm_eV": 5.94, "onset_above_band_gap_eV": 2.31, "onset_of_direct_absorption_at_10_per_μm_eV": 6.17, "direct_absorption_at_589_nm_per_μm": 0, "efficiency_of_an_ideal_solar_cell_0.5_μm_thick_by_direct_absorption_percent": 0.0}, "ground_state": {"method": "r²SCAN", "program": "dft", "energy_above_hull_meV_per_atom": 29, "magnetic_order": "ferromagnetic", "kind_of_order_is_decided_in_this_method": false}, "notes_on_the_results": {"notes": ["Every transition is moved up by 2.21 eV, which makes the least direct gap 3.63 eV, as in HSE06. That is also its band gap.", "The transition across r²SCAN's least direct gap, at Γ, is forbidden or nearly so: its Kane energy 2|p|²/m is under 0.01 eV. No transition at that point up to 3.0 eV higher has a mean Kane energy of 1 eV.", "Direct absorption that is under 1 per μm, but can still matter in a thick piece, begins at the least direct gap of 3.63 eV.", "Some polarisation reaches 1 per μm at 5.83 eV, and at 6.09 eV all of them do, a spread of 0.26 eV. The first polarisation lies along b and the last at 55° from c, 90° apart. In between, the strongest absorption falls back to 1.8 per μm, at 6.07 eV.", "Up to 11 eV, the mean ε₂, smoothed by 0.1 eV, has peaks of 0.81 at 6.5 eV, 0.25 at 8.9 eV, 0.98 at 10.1 eV and 0.69 at 10.6 eV.", "The shift exceeds the gap that it corrects, so the strength of the absorption near the edge is uncertain. Where that absorption is strong, the index is uncertain too, even at long wavelengths. In a magnet one shift for all transitions is crude, and those within an ion's own shell, which colour many such crystals, are missing. With Pu, spin–orbit coupling could lower the edge by anything from almost nothing to about 1.2 eV, and no value from this spectrum is corrected for that. If p, d or f levels of Pu form a band edge, spin–orbit coupling mixes them, which can brighten a weak or forbidden transition, though not one that parity forbids, and can shrink the spread between polarisations. r²SCAN misplaces the f levels of Pu, so the transitions from or to them are unreliable.", "The remaining notes are on the crystal's structure and ground state.", "The ground state's moments on plutonium are the spins alone, without the orbital moments that spin–orbit coupling brings. The real moments on plutonium, and their order, may be quite different, or they may vanish.", "The magnetic order is undecided, since the lowest states are too close to rank with confidence."]}, "run_times": {"this_property": ["HSE06 single point with band energies, 2 runs (20 atoms, 24 k-points, bands at 7 k-points, spin-polarised): 11 to 23 min each on 16 vCPUs.", "PBEsol+U single point, 2 runs (20 atoms, 8 k-points, spin-polarised): 31 s to 2.3 min each on 4 vCPUs (Intel Xeon).", "PBEsol+U search for the lowest filling of the orbitals (20 atoms, 8 k-points, spin-polarised, light settings): 5.7 min on 4 vCPUs (Intel Xeon).", "r²SCAN single point with independent-particle optics, 2 runs (20 atoms, 96 k-points, spin-polarised): 1.8 min (1 k-point for the optics, 53 empty bands) and 12 min (104 empty bands, k·p interpolation between the k-points) on 16 vCPUs (Intel Xeon).", "Together these used 13 vCPU-hours."]}}